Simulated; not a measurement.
{"formula": "Au5AlBi", "space_group": "P4/mmm", "property": "plasma frequency and Fermi velocity", "method": {"name": "r²SCAN", "program": "The DFT code and BoltzTraP2 26.3.1", "known_error": "In our tests on 28 metals, its plasma frequencies missed the measured ones by 13% in the median and were mostly too high, most of all in the magnets Fe and FeSn, at 1.7 and 2.6 times the measured."}, "notes": ["BoltzTraP2 interpolated the bands from 2312 irreducible k-points. The sums over the Fermi surface are at 300 K, without spin–orbit coupling. The plasma frequency is Drude's, unscreened. All electrons are taken to have one mean free path λ, which isn't calculated. Correlations that make electrons heavier are left out."], "values": {"plasma_frequency_eV": 6.35, "rms_fermi_velocity_1e5_m_per_s": 9.75, "resistivity_times_mean_free_path_1e-16_ohm_m2": 12.4, "lowest_plasma_frequency_eV": 5.79, "highest_plasma_frequency_eV": 6.61, "resistivity_times_mean_free_path_along_best_axis_1e-16_ohm_m2": 11.5, "resistivity_times_mean_free_path_along_worst_axis_1e-16_ohm_m2": 14.9}, "structure": {"cell": {"a": 4.061, "c": 8.505}, "sites": [["Au", "1a", 0, 0, 0], ["Au", "4i", 0, 0.5, 0.2345], ["Al", "1c", 0.5, 0.5, 0], ["Bi", "1b", 0, 0, 0.5]], "relaxed_in": "r²SCAN", "starting_structure": "a calculated one from the Alexandria database"}, "ground_state": {"method": "r²SCAN", "program": "dft", "energy_above_hull_meV_per_atom": 101, "magnetic_order": "none"}, "notes_on_the_results": {"notes": ["The plasma frequency is 6.61 eV in the ab plane and 5.79 along c, with a root mean square of 6.35. On their own k-mesh, these sums have 0.33 states per eV and atom at the Fermi level.", "The resistivity times λ is 11.5 × 10⁻¹⁶ Ω m² in the ab plane and 14.9 along c, with a harmonic mean of 12.4."]}, "run_times": {"this_property": ["r²SCAN single point with band energies, 2 runs (7 atoms, 294 k-points): 26 s (bands at 65 k-points) and 29 s (bands at 147 k-points) on 4 vCPUs (Intel Xeon).", "r²SCAN single point with band energies, 8 runs (7 atoms, 294 k-points): from 7 s (bands at 360 k-points) to 13 s (bands at 320 k-points) on 16 vCPUs (AMD EPYC), summing to 76 s.", "BoltzTraP2, band interpolation and Boltzmann transport, 5 runs (7 atoms, 5 bands): from 10 s (147 irreducible k-points) to 43 s (2,312 irreducible k-points) on 4 vCPUs (AMD EPYC), summing to 88 s.", "Together these used 30 vCPU-minutes."]}}